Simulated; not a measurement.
{"formula": "Bi12TiO20", "space_group": "I23", "property": "point defect", "of": {"defect": "Pb on Bi's site"}, "method": {"name": "HSE06 supercell at one k-point, with the atoms held where r²SCAN left them after a search in PBEsol, and corrected for its size", "program": "VASP 6.6.1, with our DFT code for the band gap and the permittivities, and pydefect 0.10.1 for the correction", "known_error": "Only two deep acceptors' levels were checked, which were 0.06 and 0.13 eV deeper than measured."}, "notes": ["Charges from +1 to −1 were calculated, in a supercell of 66 atoms whose images lie 10.2 Å apart. There, at one mean-value k-point, away from Γ, VASP relaxed nine defect structures with PBEsol, and then, with r²SCAN, the best at each charge that the defect held. A relaxation stops, often at its first step in the second functional, once it is predicted to gain under 4 meV more in the first or 8 meV in the second, and that gain is counted. One that runs out of steps may have up to 50 meV left. The size correction (after Kumagai and Oba) uses a static permittivity of 42.", "Spin–orbit coupling is left out, and could move a level in the 6p shell of Pb by half an eV or more, though hardly one in its 6s shell.", "Only the nearest neighbours are listed, so longer bonds may be left out.", "In such a compound of Bi and Ti, HSE06's gap may be too wide as well as too narrow, and the levels' depths err with it.", "The remaining notes are on the crystal's structure and ground state.", "With spin–orbit coupling a gap in r²SCAN is usually too narrow, so it needn't be nearer the real one than the gap without."], "caution": "The crystal's structure or ground state is in some doubt; see the notes after the results.", "structure": {"cell": {"a": 10.216}, "sites": [["Bi", "24f", 0.0159, 0.1769, 0.3189], ["Ti", "2a", 0, 0, 0], ["O", "8c", 0.1932, 0.1932, 0.1932], ["O", "8c", 0.3967, 0.3967, 0.3967], ["O", "24f", 0.0125, 0.3667, 0.7479]], "relaxed_in": "r²SCAN", "starting_structure": "a calculated one from the Materials Project"}, "values": {"host_band_gap_eV": 3.53, "stable_charges": [1, -1], "transition_levels": [{"charges": "+1/-1", "above_valence_band_eV": 1.01, "below_conduction_band_eV": 2.52}]}, "ground_state": {"method": "r²SCAN", "program": "our DFT code", "energy_above_hull_meV_per_atom": 0, "magnetic_order": "none"}, "notes_on_the_results": {"notes": ["VASP then ran HSE06 on four of the defect's structures and on the perfect cell, with the atoms held. Those are the states that were stable in r²SCAN or might become so, and the hybrid hasn't tested any other charge. The valence-band top is the perfect cell's highest level, moved by r²SCAN's step from its k-point to the true top, and the gap of 3.5 eV is HSE06's by our DFT code. These values leave out spin–orbit coupling, which narrows the ground state's gap by 0.29 eV.", "As the Fermi level rises through the gap, the defect's charge goes from +1 to −1. (+1/−1) lies 1.01 eV above the valence-band top and 2.52 eV below the conduction-band bottom. It takes more than one electron at once (negative U), and there the charge 0 lies 0.26 eV higher.", "Counting from the valence-band top, the study from r²SCAN's energies, in the same gap, has (+1/−1) at 0.98 eV.", "At a charge of −1, it has 3 O at 2.22 to 2.39 Å, where Bi had 3 O at 2.08 to 2.23 Å. At a charge of +1, it has 5 O at 2.08 to 2.29 Å, where Bi had 3 O at 2.08 to 2.23 Å.", "The remaining notes are on the crystal's structure and ground state.", "The ground state's band edges weren't searched for again with spin–orbit coupling, so its gap with that may be too wide.", "Without spin–orbit coupling, a wide gap in r²SCAN of an oxide of Bi is typically within about 10% of the measured edge of absorption."]}, "run_times": {"this_property": ["Our DFT code, r²SCAN single point (33 atoms, 5×5×5 k-mesh): 18 s on 16 vCPUs (AMD EPYC).", "Our DFT code, HSE06 single point with band energies (33 atoms, 3×3×3 k-mesh, bands at 2 k-points): 2.4 min on 16 vCPUs (AMD EPYC).", "Our DFT code, r²SCAN single point with band energies (33 atoms, 32 k-points, bands at 4 k-points): 29 s on 4 vCPUs (AMD EPYC).", "Our DFT code, r²SCAN DFPT Γ-point phonons, permittivity and Born charges with their ground state (33 atoms, 3×3×3 k-mesh, further k-points of its own for the field's response): 3.2 min on 16 vCPUs (AMD EPYC).", "pydefect, finite-size charge corrections, 19 runs: 2 to 5 s each on 4 vCPUs (AMD EPYC), summing to 62 s.", "Its runs, timed or not, include those on the perfect crystal, and the semilocal search for the defect's structures."]}}